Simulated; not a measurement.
{"formula": "Tb2O(SeO3)2", "space_group": "P4_2/ncm", "property": "Bader charges", "method": {"name": "r²SCAN, with Bader's analysis of the density", "program": "our DFT code", "known_error": "In our tests on ten compounds of lanthanides with 4f in the core, our DFT code's charge on the lanthanide was 0.03 to 0.08 e higher than VASP's, and no other element's differed by more."}, "notes": ["Sites are numbered by element in the order of the structure's list, and are given only where an element's atoms differ by 0.05 e or more.", "A Bader charge is not an oxidation state: in a salt it's usually smaller, and in an alloy it also counts how the atoms share the space.", "Our own script averages the atoms' charges, and gives any maximum of the density on a bond between two like atoms of a non-metal or metalloid to those atoms.", "The remaining notes are on the crystal's structure and ground state.", "Tb is calculated as trivalent, with its 4f electrons held in the core, so their moment and levels are left out. Its PAW file is pslibrary's, regenerated with an added f projector that was set by agreement with VASP.", "Tb's filled 4f level can really lie above the anions' bands, and narrow the gap greatly.", "The gap in r²SCAN is usually too narrow, unless a real 4f level lies inside it."], "structure": {"origin_choice": 2, "cell": {"a": 10.602, "c": 5.218}, "sites": [["Tb", "8g", 0.1279, 0.8721, 0.5], ["Se", "8i", 0.128, 0.128, 0.0353], ["O", "4b", 0.75, 0.25, 0.75], ["O", "8i", 0.0648, 0.0648, 0.3079], ["O", "16j", 0.0024, 0.6794, 0.6269]], "relaxed_in": "r²SCAN", "starting_structure": "a measured one from the Crystallography Open Database"}, "values": {"mean_charges_e": {"Tb": 2.27, "Se": 2.05, "O": -1.23}, "charges_of_unlike_sites_e": {"O1": -1.38, "O2": -1.21, "O3": -1.21}, "mean_basin_volumes_Å3": {"Tb": 13.4, "Se": 14.7, "O": 12.9}}, "ground_state": {"method": "r²SCAN", "program": "our DFT code", "energy_above_hull_meV_per_atom": 0, "magnetic_order_without_4f_moments": "none"}, "run_times": {"this_property": ["Our DFT code, r²SCAN single point with Bader charges (44 atoms, 72 k-points): 24 s on 16 vCPUs (AMD EPYC)."]}}